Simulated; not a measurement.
{"material": "Ca₀.₅Pb₀.₅TiO₃/Sr₀.₅Ca₀.₅TiO₃ on SrTiO₃(001)", "family": "junctions of perovskite oxides", "design": {"substrate": "SrTiO3", "face": "001", "first": "Ca0.5Pb0.5TiO3", "second": "Sr0.5Ca0.5TiO3"}, "junction": "Ca₀.₅Pb₀.₅TiO₃/Sr₀.₅Ca₀.₅TiO₃ on SrTiO₃(001)", "structure": "perovskite", "substrate": "SrTiO₃", "face": "(001)", "method": {"program": "dft", "version": "0.2.0 for most permittivities and relaxations of superlattices", "settings": "PAW at 520 eV. Each layer is relaxed in r²SCAN as a strained bulk crystal. Its band edges are those of a dielectric-dependent hybrid, which is PBE0 with its share of exact exchange set once to the inverse of the layer's electronic permittivity in r²SCAN. r²SCAN adds the shifts from a finer k-mesh and from spin–orbit coupling. The potentials at the atoms of an r²SCAN superlattice line up the two layers, whose middles are held while the interfaces relax, and the barriers are the mean of its two interfaces'."}, "check_against_measurements": {"summary": "The barrier for holes was compared with five measured junctions (Schafranek et al., 2011; Treske et al., 2015; Baniecki et al., 2017; Kim et al., 2019; Hoffmann et al., 2026), which are too few for a verdict. Two of the five are photoemission values that their authors think 0.3 and 0.4 eV too small, and two more junctions were left out since laboratories disagree. Its mean error was 0.58 eV in a value, more than the measured values' mean size of 0.34 eV, and 0.43 eV in a change between two junctions, which beats predicting no change (0.73 eV) only through one of the five. Two barriers calculated as 1.1 eV were measured as 0.16 and 0.30 eV, and one calculated as −0.54 eV as 0.15 eV. HSE06, which hadn't been chosen beforehand, did better on the same five, with 0.37 eV in a value and 0.16 eV in a change. The barrier for electrons did worse than predicting no change, with a mean error of 1.2 eV on six junctions, whose values were derived from valence offsets and gaps, or from tunnelling fits that their authors call underestimates (Kim et al., 2017 and 2019; Cho et al., 2021). Alloys and the gaps are unchecked.", "properties": {"barrier for holes": {"bar": "missed, with too few cases, an error in a change of 0.43 eV, against a bar of 0.35 and 0.73 for predicting no change, and an error in a value of 0.58 eV, against a bar of 0.17", "least_change_taken_as_resolved": "0.75 eV"}}, "failed": {"barrier for electrons": "an error in a change of 0.83 eV, against a bar of 0.13 and 0.27 for predicting no change"}}, "warnings": "An alloy is one small ordered cell, the interfaces are undoped, and the atoms don't vibrate. Whether a layer could be grown, or would relax its strain, separate or take another structure, is untested. Each bulk layer keeps a centre of inversion, so a ferroelectric is calculated unpolarised. The superlattice's free planes can polarise. In five junctions with a titanate, barring their moves in the plane changed the r²SCAN line-up by up to 0.05 eV. Relaxed in the DFT code's r²SCAN, eleven alloys' lattice constants lay from 0.1% below to 0.8% above the interpolated ones, so an alloy's strains can be out by that much. Two B cations in equal amounts are in rock-salt order, whose gap may be far from a random alloy's. The layers share an AO plane at one interface and a BO₂ plane at the other, and the barriers are the mean of the two. Those planes leave no charge even where the cations' valences differ, so any electron gas is left out.", "definitions": "The barrier for electrons is the second layer's conduction edge less the first's, and that for holes is the first's valence edge less the second's. Of the four methods, the last is the result, and the only one that the check against measurements speaks of. The substrate only sets the lattice in the plane. Strain is positive under tension, against a lattice that in an alloy is interpolated linearly between calculated ones.", "barriers_from_the_first_layer_into_the_second_eV": {"r²SCAN": {"electrons": 0.055, "holes": 0.917}, "HSE06": {"electrons": 0.034, "holes": 1.233}, "dielectric-dependent hybrid": {"electrons": 0.118, "holes": 1.235}, "that hybrid with spin–orbit coupling": {"electrons": 0.131, "holes": 1.246}}, "calculated_alignment": "straddling (type I)", "layers": [{"material": "Ca₀.₅Pb₀.₅TiO₃", "is_an_ordered_model_of_an_alloy": true, "strains_along_the_cell_vectors_in_the_plane_percent": [0.75, 0.75], "principal_strains_in_the_plane_percent": [0.75, 0.75], "strain_along_the_growth_percent": -0.48, "mean_bonds_A": {"Ti–O": 1.968}, "mean_B_O_B_angles_degrees": {"in the plane": 164.0, "across the plane": 160.9}, "electronic_permittivity_r2scan": 6.59, "share_of_exact_exchange": 0.152, "orbitals_of_the_edges_r2scan": {"valence": {"O 2p": 0.715, "Pb 6s": 0.28}, "conduction": {"O 2p": 0.007, "Ti 3d": 0.991}}, "gap_eV": {"r²SCAN": 1.511, "HSE06": 2.306, "dielectric-dependent hybrid": 2.287, "that hybrid with spin–orbit coupling": 2.259}, "structure_before_relaxing_A": {"symbols": ["O", "O", "O", "O", "O", "O", "O", "O", "O", "O", "O", "O", "Ti", "Ti", "Ti", "Ti", "Ca", "Pb", "Ca", "Pb"], "cell": [[5.524, 0.0, 0.0], [0.0, 5.524, 0.0], [0.0, 0.0, 7.719418]], "positions": [[1.2429, 1.5191, -0.192989], [4.0049, 1.2429, 0.192989], [1.5191, 4.2811, -0.192989], [4.2811, 4.0049, 0.192989], [0.276195, 0.0, 1.929854], [2.485805, 2.762, 1.929854], [1.2429, 1.5191, 4.052698], [4.0049, 1.2429, 3.66672], [1.5191, 4.2811, 4.052698], [4.2811, 4.0049, 3.66672], [-0.276195, 0.0, 5.789563], [3.038195, 2.762, 5.789563], [0.0, 0.0, 0.0], [2.762, 2.762, 0.0], [0.0, 0.0, 3.859709], [2.762, 2.762, 3.859709], [2.762, 0.0, 1.929854], [0.0, 2.762, 1.929854], [2.762, 0.0, 5.789563], [0.0, 2.762, 5.789563]]}, "structure_after_relaxing_A": {"symbols": ["O", "O", "O", "O", "O", "O", "O", "O", "O", "O", "O", "O", "Ti", "Ti", "Ti", "Ti", "Ca", "Pb", "Ca", "Pb"], "cell": [[5.524, 0.0, 0.0], [0.0, 5.524, 0.0], [0.0, 0.0, 7.717005]], "positions": [[1.298219, 1.463581, 7.555056], [3.999332, 1.23695, 0.283297], [1.524668, 4.28705, 7.433708], [4.225781, 4.060419, 0.161949], [0.344704, -0.063634, 1.929251], [2.504294, 2.915068, 1.929251], [1.298219, 1.463581, 4.020451], [3.999332, 1.23695, 3.575205], [1.524668, 4.28705, 4.141799], [4.225781, 4.060419, 3.696554], [5.179296, 0.063634, 5.787753], [3.019706, 2.608932, 5.787753], [0.0, 0.0, 0.0], [2.762, 2.762, 0.0], [0.0, 0.0, 3.858502], [2.762, 2.762, 3.858502], [2.765308, -0.120546, 1.929251], [-0.045822, 2.698813, 1.929251], [2.758692, 0.120546, 5.787753], [0.045822, 2.825187, 5.787753]]}}, {"material": "Sr₀.₅Ca₀.₅TiO₃", "is_an_ordered_model_of_an_alloy": true, "strains_along_the_cell_vectors_in_the_plane_percent": [1.14, 1.14], "principal_strains_in_the_plane_percent": [1.14, 1.14], "strain_along_the_growth_percent": -0.58, "mean_bonds_A": {"Ti–O": 1.966}, "mean_B_O_B_angles_degrees": {"in the plane": 163.8, "across the plane": 160.6}, "electronic_permittivity_r2scan": 5.68, "share_of_exact_exchange": 0.176, "orbitals_of_the_edges_r2scan": {"valence": {"O 2p": 0.993, "Ti 3d": 0.005}, "conduction": {"O 2p": 0.024, "Ti 3d": 0.976}}, "gap_eV": {"r²SCAN": 2.483, "HSE06": 3.573, "dielectric-dependent hybrid": 3.639, "that hybrid with spin–orbit coupling": 3.636}, "structure_before_relaxing_A": {"symbols": ["O", "O", "O", "O", "O", "O", "O", "O", "O", "O", "O", "O", "Ti", "Ti", "Ti", "Ti", "Sr", "Ca", "Sr", "Ca"], "cell": [[5.524, 0.0, 0.0], [0.0, 5.524, 0.0], [0.0, 0.0, 7.672861]], "positions": [[1.2429, 1.5191, -0.191807], [4.0049, 1.2429, 0.191807], [1.5191, 4.2811, -0.191807], [4.2811, 4.0049, 0.191807], [0.27622, 0.0, 1.918215], [2.48578, 2.762, 1.918215], [1.2429, 1.5191, 4.028238], [4.0049, 1.2429, 3.644623], [1.5191, 4.2811, 4.028238], [4.2811, 4.0049, 3.644623], [-0.27622, 0.0, 5.754645], [3.03822, 2.762, 5.754645], [0.0, 0.0, 0.0], [2.762, 2.762, 0.0], [0.0, 0.0, 3.83643], [2.762, 2.762, 3.83643], [2.762, 0.0, 1.918215], [0.0, 2.762, 1.918215], [2.762, 0.0, 5.754645], [0.0, 2.762, 5.754645]]}, "structure_after_relaxing_A": {"symbols": ["O", "O", "O", "O", "O", "O", "O", "O", "O", "O", "O", "O", "Ti", "Ti", "Ti", "Ti", "Sr", "Ca", "Sr", "Ca"], "cell": [[5.524, 0.0, 0.0], [0.0, 5.524, 0.0], [0.0, 0.0, 7.680482]], "positions": [[1.233741, 1.529197, 7.377314], [4.021328, 1.258563, 0.075927], [1.502672, 4.265437, 7.604555], [4.290259, 3.994803, 0.303168], [0.233055, 0.21989, 1.92012], [2.452506, 2.632351, 1.92012], [1.233741, 1.529197, 4.143409], [4.021328, 1.258563, 3.764314], [1.502672, 4.265437, 3.916168], [4.290259, 3.994803, 3.537073], [5.290945, -0.21989, 5.760361], [3.071494, 2.891649, 5.760361], [0.0, -0.0, -0.0], [2.762, 2.762, -0.0], [0.0, -0.0, 3.840241], [2.762, 2.762, 3.840241], [2.789813, -0.061017, 1.92012], [0.022833, 2.663998, 1.92012], [2.734187, 0.061017, 5.760361], [-0.022833, 2.860002, 5.760361]]}}], "superlattice": {"thicknesses_A": {"Ca₀.₅Pb₀.₅TiO₃": 21.2, "Sr₀.₅Ca₀.₅TiO₃": 25.0}, "atoms_held": [1, 3, 6, 8, 11, 14, 17, 20, 23, 26, 29, 31, 34, 36, 39, 42, 45, 48, 51, 53, 56, 59, 63, 66, 70, 73, 76, 79, 82, 85, 89, 92, 95, 98, 102, 105, 108, 111, 115, 118], "structure_before_relaxing_A": {"symbols": ["O", "O", "O", "O", "O", "O", "O", "O", "O", "O", "O", "O", "O", "O", "O", "O", "O", "O", "O", "O", "O", "O", "O", "O", "O", "O", "O", "O", "O", "O", "O", "O", "O", "Ti", "Ti", "Ti", "Ti", "Ti", "Ti", "Ti", "Ti", "Ti", "Ti", "Ti", "Ca", "Ca", "Ca", "Pb", "Pb", "Pb", "Ca", "Ca", "Pb", "Pb", "Pb", "O", "O", "O", "O", "O", "O", "O", "O", "O", "O", "O", "O", "O", "O", "O", "O", "O", "O", "O", "O", "O", "O", "O", "O", "O", "O", "O", "O", "O", "O", "O", "O", "O", "O", "O", "O", "O", "O", "O", "Ti", "Ti", "Ti", "Ti", "Ti", "Ti", "Ti", "Ti", "Ti", "Ti", "Ti", "Ti", "Ti", "Sr", "Sr", "Sr", "Ca", "Ca", "Ca", "Sr", "Sr", "Sr", "Sr", "Ca", "Ca", "Ca"], "cell": [[5.524, 0.0, 0.0], [0.0, 5.524, 0.0], [0.0, 0.0, 46.18333]], "positions": [[1.298219, 1.463581, 46.021382], [1.298219, 1.463581, 7.555056], [1.298219, 1.463581, 15.272061], [3.999332, 1.23695, 8.000302], [3.999332, 1.23695, 15.717307], [1.524668, 4.28705, 45.900034], [1.524668, 4.28705, 7.433708], [1.524668, 4.28705, 15.150713], [4.225781, 4.060419, 7.878954], [4.225781, 4.060419, 15.595959], [0.344704, 5.460366, 1.929251], [0.344704, 5.460366, 9.646256], [0.344704, 5.460366, 17.363261], [2.504294, 2.915068, 1.929251], [2.504294, 2.915068, 9.646256], [2.504294, 2.915068, 17.363261], [1.298219, 1.463581, 4.020451], [1.298219, 1.463581, 11.737456], [1.298219, 1.463581, 19.454461], [3.999332, 1.23695, 3.575205], [3.999332, 1.23695, 11.29221], [3.999332, 1.23695, 19.009215], [1.524668, 4.28705, 4.141799], [1.524668, 4.28705, 11.858804], [1.524668, 4.28705, 19.575809], [4.225781, 4.060419, 3.696554], [4.225781, 4.060419, 11.413559], [4.225781, 4.060419, 19.130564], [5.179296, 0.063634, 5.787753], [5.179296, 0.063634, 13.504758], [3.019706, 2.608932, 5.787753], [3.019706, 2.608932, 13.504758], [3.019706, 2.608932, 21.221763], [0.0, 0.0, 0.0], [0.0, 0.0, 7.717005], [0.0, 0.0, 15.43401], [2.762, 2.762, 7.717005], [2.762, 2.762, 15.43401], [0.0, 0.0, 3.858502], [0.0, 0.0, 11.575507], [0.0, 0.0, 19.292512], [2.762, 2.762, 3.858502], [2.762, 2.762, 11.575507], [2.762, 2.762, 19.292512], [2.765308, 5.403454, 1.929251], [2.765308, 5.403454, 9.646256], [2.765308, 5.403454, 17.363261], [5.478178, 2.698813, 1.929251], [5.478178, 2.698813, 9.646256], [5.478178, 2.698813, 17.363261], [2.758692, 0.120546, 5.787753], [2.758692, 0.120546, 13.504758], [0.045822, 2.825187, 5.787753], [0.045822, 2.825187, 13.504758], [0.045822, 2.825187, 21.221763], [1.233741, 1.529197, 22.838716], [1.233741, 1.529197, 30.519198], [1.233741, 1.529197, 38.19968], [4.021328, 1.258563, 23.217811], [4.021328, 1.258563, 30.898293], [4.021328, 1.258563, 38.578775], [4.021328, 1.258563, 0.075927], [1.502672, 4.265437, 23.065957], [1.502672, 4.265437, 30.746439], [1.502672, 4.265437, 38.426921], [4.290259, 3.994803, 23.445052], [4.290259, 3.994803, 31.125534], [4.290259, 3.994803, 38.806016], [4.290259, 3.994803, 0.303168], [0.233055, 0.21989, 25.062004], [0.233055, 0.21989, 32.742486], [0.233055, 0.21989, 40.422968], [2.452506, 2.632351, 25.062004], [2.452506, 2.632351, 32.742486], [2.452506, 2.632351, 40.422968], [1.233741, 1.529197, 27.285293], [1.233741, 1.529197, 34.965775], [1.233741, 1.529197, 42.646257], [4.021328, 1.258563, 26.906198], [4.021328, 1.258563, 34.58668], [4.021328, 1.258563, 42.267162], [1.502672, 4.265437, 27.058052], [1.502672, 4.265437, 34.738534], [1.502672, 4.265437, 42.419016], [4.290259, 3.994803, 26.678957], [4.290259, 3.994803, 34.359439], [4.290259, 3.994803, 42.039921], [5.290945, 5.30411, 21.221763], [5.290945, 5.30411, 28.902245], [5.290945, 5.30411, 36.582727], [5.290945, 5.30411, 44.263209], [3.071494, 2.891649, 28.902245], [3.071494, 2.891649, 36.582727], [3.071494, 2.891649, 44.263209], [0.0, 0.0, 23.141884], [0.0, 0.0, 30.822366], [0.0, 0.0, 38.502848], [2.762, 2.762, 23.141884], [2.762, 2.762, 30.822366], [2.762, 2.762, 38.502848], [2.762, 2.762, 0.0], [0.0, 0.0, 26.982125], [0.0, 0.0, 34.662607], [0.0, 0.0, 42.343089], [2.762, 2.762, 26.982125], [2.762, 2.762, 34.662607], [2.762, 2.762, 42.343089], [2.789813, 5.462983, 25.062004], [2.789813, 5.462983, 32.742486], [2.789813, 5.462983, 40.422968], [0.022833, 2.663998, 25.062004], [0.022833, 2.663998, 32.742486], [0.022833, 2.663998, 40.422968], [2.734187, 0.061017, 21.221763], [2.734187, 0.061017, 28.902245], [2.734187, 0.061017, 36.582727], [2.734187, 0.061017, 44.263209], [5.501167, 2.860002, 28.902245], [5.501167, 2.860002, 36.582727], [5.501167, 2.860002, 44.263209]]}, "structure_after_relaxing_A": {"symbols": ["O", "O", "O", "O", "O", "O", "O", "O", "O", "O", "O", "O", "O", "O", "O", "O", "O", "O", "O", "O", "O", "O", "O", "O", "O", "O", "O", "O", "O", "O", "O", "O", "O", "Ti", "Ti", "Ti", "Ti", "Ti", "Ti", "Ti", "Ti", "Ti", "Ti", "Ti", "Ca", "Ca", "Ca", "Pb", "Pb", "Pb", "Ca", "Ca", "Pb", "Pb", "Pb", "O", "O", "O", "O", "O", "O", "O", "O", "O", "O", "O", "O", "O", "O", "O", "O", "O", "O", "O", "O", "O", "O", "O", "O", "O", "O", "O", "O", "O", "O", "O", "O", "O", "O", "O", "O", "O", "O", "O", "Ti", "Ti", "Ti", "Ti", "Ti", "Ti", "Ti", "Ti", "Ti", "Ti", "Ti", "Ti", "Ti", "Sr", "Sr", "Sr", "Ca", "Ca", "Ca", "Sr", "Sr", "Sr", "Sr", "Ca", "Ca", "Ca"], "cell": [[5.524, 0.0, 0.0], [0.0, 5.524, 0.0], [0.0, 0.0, 46.18333]], "positions": [[1.296645, 1.405305, 45.879888], [1.298219, 1.463581, 7.555056], [1.243079, 1.531567, 15.263761], [3.999332, 1.23695, 8.000302], [3.939971, 1.226791, 15.700644], [1.294803, 4.091347, 45.963523], [1.524668, 4.28705, 7.433708], [1.533068, 4.351649, 15.165952], [4.225781, 4.060419, 7.878954], [4.234979, 4.061778, 15.595833], [0.357191, 5.504289, 1.915475], [0.344704, 5.460366, 9.646256], [0.321226, 5.556362, 17.345169], [2.475624, 2.63121, 1.933722], [2.504294, 2.915068, 9.646256], [2.501168, 2.897991, 17.34589], [1.519974, 1.202611, 4.083562], [1.298219, 1.463581, 11.737456], [1.322215, 1.450352, 19.44547], [4.222103, 1.426941, 3.635936], [3.999332, 1.23695, 11.29221], [4.02855, 1.320287, 19.061441], [1.297916, 4.034282, 4.053105], [1.524668, 4.28705, 11.858804], [1.422168, 4.228989, 19.441416], [3.990621, 4.257542, 3.623514], [4.225781, 4.060419, 11.413559], [4.12799, 4.170619, 19.103003], [5.181692, -0.004482, 5.789735], [5.179296, 0.063634, 13.504758], [3.011799, 2.671397, 5.787682], [3.019706, 2.608932, 13.504758], [2.966958, 2.784823, 21.221494], [-0.007148, 0.140331, -0.006797], [0.0, 0.0, 7.717005], [0.031606, -0.074568, 15.415438], [2.762, 2.762, 7.717005], [2.791345, 2.680128, 15.442373], [0.027001, 0.130137, 3.855756], [0.0, 0.0, 11.575507], [0.014344, -0.125643, 19.268009], [2.765195, 2.869723, 3.845463], [2.762, 2.762, 11.575507], [2.762798, 2.672815, 19.275984], [2.797457, 5.73559, 1.982898], [2.765308, 5.403454, 9.646256], [2.778865, 5.320224, 17.340414], [5.504797, 2.951294, 1.898547], [5.478178, 2.698813, 9.646256], [5.522029, 2.591299, 17.360818], [2.784469, 0.119783, 5.819497], [2.758692, 0.120546, 13.504758], [0.03427, 2.855128, 5.802223], [0.045822, 2.825187, 13.504758], [0.025684, 2.612555, 21.249281], [1.347333, 1.453513, 22.982809], [1.233741, 1.529197, 30.519198], [1.254524, 1.552325, 38.199046], [4.096123, 1.348176, 23.344257], [4.021328, 1.258563, 30.898293], [4.042325, 1.271614, 38.595225], [4.072642, 1.352448, 0.158328], [1.48619, 4.252446, 23.060602], [1.502672, 4.265437, 30.746439], [1.524642, 4.281417, 38.415712], [4.251079, 4.074186, 23.432477], [4.290259, 3.994803, 31.125534], [4.316243, 4.010494, 38.808786], [4.000598, 4.223718, 0.294282], [0.254518, 0.180846, 25.089214], [0.233055, 0.21989, 32.742486], [0.254311, 0.202261, 40.425389], [2.439451, 2.711747, 25.095498], [2.452506, 2.632351, 32.742486], [2.438117, 2.65319, 40.425637], [1.23384, 1.573593, 27.295521], [1.233741, 1.529197, 34.965775], [1.207275, 1.517373, 42.647914], [4.014446, 1.265176, 26.888387], [4.021328, 1.258563, 34.58668], [4.000043, 1.224812, 42.224805], [1.534011, 4.307897, 27.108504], [1.502672, 4.265437, 34.738534], [1.507049, 4.250759, 42.480831], [4.334303, 3.992205, 26.698023], [4.290259, 3.994803, 34.359439], [4.29283, 3.952155, 42.041197], [5.302527, 5.581021, 21.234195], [5.283057, 5.319322, 28.912943], [5.290945, 5.30411, 36.582727], [5.234969, 5.351674, 44.259313], [3.085259, 2.892058, 28.913369], [3.071494, 2.891649, 36.582727], [3.114127, 2.834407, 44.266871], [0.019183, -0.12012, 23.182997], [0.0, 0.0, 30.822366], [-0.047243, -0.043759, 38.5204], [2.765272, 2.663644, 23.184481], [2.762, 2.762, 30.822366], [2.700021, 2.738772, 38.495199], [2.745786, 2.893488, -0.001184], [-0.023486, -0.101619, 26.986281], [0.0, 0.0, 34.662607], [0.020417, 0.086498, 42.366048], [2.708451, 2.695774, 27.01014], [2.762, 2.762, 34.662607], [2.815136, 2.822976, 42.340298], [2.774653, 5.420548, 25.080263], [2.789813, 5.462983, 32.742486], [2.778507, 5.463208, 40.422521], [-0.021379, 2.560418, 25.102249], [0.022833, 2.663998, 32.742486], [0.012998, 2.651965, 40.405568], [2.766381, -0.04528, 21.201898], [2.734157, 0.050426, 28.920816], [2.734187, 0.061017, 36.582727], [2.751401, 0.094698, 44.289472], [5.477017, 2.832619, 28.933651], [5.501167, 2.860002, 36.582727], [5.560052, 2.944822, 44.210267]]}}, "run_times": ["r²SCAN relaxation of a strained layer in the DFT code, 4 runs (20 atoms): 40 to 69 s each on 16 vCPUs (AMD EPYC, Intel Xeon).", "r²SCAN bands and permittivity of a strained layer in the DFT code, 2 runs (20 atoms): 73 to 131 s each on 16 vCPUs (AMD EPYC).", "r²SCAN, HSE06, dielectric-dependent hybrid and spin–orbit levels of a strained layer in the DFT code, 2 runs (20 atoms): 101 to 138 s each on 16 vCPUs (AMD EPYC).", "r²SCAN relaxation of the superlattice (120 atoms): 636 s on 16 vCPUs (AMD EPYC)."]}